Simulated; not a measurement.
{"formula": "MoSi2", "space_group": "I4/mmm", "property": "core-level binding energy in X-ray photoemission", "of": {"line": "Si 2p3/2"}, "method": {"name": "HSE06 without the valence electrons' spin–orbit coupling, with a core electron taken out of one atom in a supercell of 27 atoms, and the valence electrons relaxed (ΔSCF)", "program": "The DFT code for the core holes in HSE06, with its own PAW data, and the DFT code for the rest", "known_error": "In our tests without moments, this calculation in HSE06 missed 25 measured lines of B to Ti by 0.45 eV on average, mostly on the low side. None of those tests took the electron out of a crystal that is treated as having no gap, as is done here."}, "notes": ["The energies are the calculation's own, with no measured line to set their scale. In the supercell, the DFT code's search for a lower state of the electrons was off. Satellites, vibrations and surfaces are left out."], "values": {"binding_energy_from_the_fermi_level_eV": 99.58, "counted_from": "the Fermi level"}, "structure": {"cell": {"a": 3.202, "c": 7.819}, "sites": [["Mo", "2a", 0, 0, 0], ["Si", "4e", 0, 0, 0.3353]], "relaxed_in": "r²SCAN", "starting_structure": "a measured one from the Crystallography Open Database"}, "ground_state": {"method": "r²SCAN", "program": "dft", "energy_above_hull_meV_per_atom": 0, "magnetic_order": "none"}, "notes_on_the_results": {"notes": ["The same calculation in plain r²SCAN gives 101.28 eV. Part of that difference is the core's own, and alike in all of the element's crystals.", "The energies include +0.08 eV, by which a finer search of the k-points moves their zero in the ground state's own functional.", "In rigid bands the hole's electron would lie 0.49 eV above the Fermi level on average, so it was taken out of the supercell. The charged supercell's potential is aligned by the far atoms, with no other correction for its images. The crystal may not screen that charge fully, which would leave the energy a little too low. We haven't tested the supercell's size in HSE06."]}, "run_times": {"this_property": ["HSE06 single point (3 atoms, 576 k-points): 16 s on 16 vCPUs (AMD EPYC).", "r²SCAN single point (3 atoms, 576 k-points): 4 s on 4 vCPUs (AMD EPYC).", "HSE06 ΔSCF core-level binding energy from a ground state and a spin-polarised core-hole run (27 atoms, 4×4×4 k-mesh): 2.0 min on 16 vCPUs (Intel Xeon).", "r²SCAN ΔSCF core-level binding energy from a ground state and a spin-polarised core-hole run (27 atoms, 4×4×4 k-mesh): 46 s on 16 vCPUs (Intel Xeon).", "Together these used 49 vCPU-minutes."]}}